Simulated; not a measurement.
{"formula": "CaEuPBr", "space_group": "R3m", "property": "orbital make-up of the electronic states", "method": {"name": "r²SCAN+rVV10, with Löwdin's projections of the states", "program": "our DFT code", "known_error": "In our tests on 61 crystals, our DFT code and VASP agreed within 0.05 eV on a centre and 1 point on a share nine times in ten, but another choice of orbitals often changes a share by 10 to 60% of itself, and typically moves a centre by 0.1 eV, or by 0.3 for an early metal's d and 0.7 for a metal's p."}, "notes": ["Our DFT code projects the states on free atoms' orbitals, made orthogonal by Löwdin's method, and our own script averages over energy, so counts and shares are approximate.", "A shell's centre is the mean energy of the middle 80% of its filled states, over all its element's atoms, and its marks are the means around their 10% and 90% points. Its count includes its share of the bonds, so a formally empty shell has one too.", "Energies are from the Fermi level, and states are counted down to −12 eV, or −17 for Eu 5d, P 3p and Br 4p. A shell may have gaps between its marks, so its centre is a mean and needn't be a level. Weight in a distant band can pull a mark far out, and the centre too.", "Densities of states are of both spins, and are converged to about 5%, except beside narrow peaks and in dips. Those at the Fermi level are averaged over about 0.1 eV, so beside a steep edge they take in its tail.", "Most metals' empty p shells aren't projected on, so their neighbours' counts and shares take in part of that weight.", "The empty d shell of Ca is projected on for the shares, and not for the counts.", "The d shells of Ca and Eu are wide enough to take in part of the neighbours' states, so their weight in the filled states and at the Fermi level can be too high.", "These states are calculated without spin–orbit coupling, which would split Br 4p and Eu 4f.", "The remaining notes are on the crystal's structure and ground state.", "r²SCAN can make the volume of a compound of divalent Eu 5% too small."], "caution": "Some of these results are doubtful; see the notes after them.", "structure": {"cell": {"a": 4.25, "c": 21.191}, "sites": [["Ca", "3a", 0, 0, 0], ["Eu", "3a", 0, 0, 0.4736], ["P", "3a", 0, 0, 0.7343], ["Br", "3a", 0, 0, 0.239]], "relaxed_in": "r²SCAN+rVV10", "starting_structure": "a calculated one from the Open Quantum Materials Database"}, "values": {"filled_shells": {"Eu 5d": {"electrons_per_atom": 1.4, "centre_eV": -3.84, "lower_mark_eV": null, "upper_mark_eV": -1.4}, "Eu 4f": {"electrons_per_atom": 6.9, "centre_eV": -0.17, "lower_mark_eV": -0.2, "upper_mark_eV": -0.1}, "P 3p": {"electrons_per_atom": 4.4, "centre_eV": -2.31, "lower_mark_eV": -3.0, "upper_mark_eV": -1.8}, "Br 4p": {"electrons_per_atom": 5.5, "centre_eV": -5.97, "lower_mark_eV": -6.5, "upper_mark_eV": -5.4}}, "states_at_the_fermi_level_per_eV_per_atom": 0.2, "mean_states_per_eV_per_atom_in_ranges_from_the_fermi_level": {"−1.5 to 0 eV": 1.16, "−0.3 to 0 eV": 5.81, "0 to 0.3 eV": 0.078, "0 to 1.5 eV": 0.29}, "shares_at_the_fermi_level_percent": {"Eu 4f": 95, "P 3p": 2, "Eu 5d": 2, "Ca 3d": 1}, "states_at_the_fermi_level_per_eV_per_atom_of_its_element": {"Ca 3d": 0.01, "Eu 5d": 0.012, "Eu 4f": 0.76, "P 3p": 0.013, "Br 4p": 0.003}}, "ground_state": {"method": "r²SCAN+rVV10", "program": "our DFT code", "energy_above_hull_meV_per_atom": 8, "magnetic_order": "ferromagnetic", "kind_of_order_is_decided_in_this_method": false}, "notes_on_the_results": {"notes": ["Part of Eu 5d lies far down, among the s bands, which pull its lower mark down to −9.3 eV, so that isn't given as a value.", "Averaged over about 0.1 eV, the curve that gives the ranges' means has 1.509 at its own Fermi level, so the figures at the Fermi level depend much on how the states are smeared and sampled.", "Within 1.5 eV of the Fermi level the density of states, per eV and atom and averaged over about 0.1 eV, is highest (7.43) at −0.20 eV. It stays above half of that from −0.28 to −0.08 eV. Unaveraged, it is under 0.002, as in a gap or a very light band, from about −1.59 to −0.29 eV.", "The remaining notes are on the crystal's structure and ground state.", "The magnetic order is undecided, since the lowest states are too close to rank with confidence.", "r²SCAN puts europium's filled 4f states too high, which often closes a gap, and then makes its magnetic order unreliable. In that functional the crystal's electrons nearly fill whole bands, so the real one may well be a semiconductor.", "r²SCAN+rVV10 can choose the wrong magnetic order in a metal."]}, "run_times": {"this_property": ["Our DFT code, r²SCAN+rVV10 single point with density of states, 2 runs (4 atoms, 10×10×10 k-mesh, 18×18×18 k-mesh for the density of states, spin-polarised): 50 to 51 s each on 16 vCPUs (Intel Xeon).", "Of these, the runs added for the analysis of the shells (methods run: r²SCAN+rVV10) used 14 vCPU-minutes.", "Of these, the runs added for the analysis of the Fermi level (methods run: r²SCAN+rVV10) used 13 vCPU-minutes.", "A calculation may also rest on runs that weren't added for it."]}}